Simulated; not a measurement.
{"formula": "Ti5Bi", "space_group": "P-62m", "property": "relaxed structure and formation energy", "method": {"name": "r²SCAN", "program": "dft", "known_error": "On alloys and other crystals with few anions or none in our tests, it missed measured formation enthalpies by 0.05 eV per atom and volumes by 1.5% on average. Its competing phases and elements may have used any of our builds. Put on one zero, their energies agreed within 0.13 meV per atom in nine of ten, but about one magnetic run in fifty ended in another state."}, "notes": ["A learned potential took the relaxation's first steps, and DFT finished it. No distortion of lower symmetry was looked for, except any that an order of spins or orbitals brings, so the crystal may be unstable against one.", "The values with spin–orbit coupling rest on a further run, with no atom moved and the spins started along c. All the others leave it out. In our tests on four compounds of Pb, formation energies lay 0.12 eV per atom below measured enthalpies on average without the coupling, and 0.03 below with it.", "The hull is built from a list of measured and predicted phases of these elements, in the same method. Most of those were relaxed by a learned potential and then loosely by DFT, which in a few left the potential's cell as it was.", "In our tests the cohesive energies of 22 transition metals missed by 0.4 eV per atom on average, and a compound carries its elements' errors in proportion.", "Without spin–orbit coupling, which lowers free atoms of Tl, Pb, Bi and Po, the cohesive energy is too high.", "The states at the Fermi level are averaged over about 0.1 eV.", "A label such as Ti1 counts that element's sites, in the structure's order.", "The formation energy is relative to ω-Ti (lower in r²SCAN than its usual form) and rhombohedral Bi."], "caution": "Some of these results are doubtful; see the notes after them.", "structure": {"cell": {"a": 5.116, "c": 4.863}, "sites": [["Ti", "2c", "1/3", "2/3", 0], ["Ti", "3g", 0.3241, 0, 0.5], ["Bi", "1a", 0, 0, 0]], "relaxed_in": "r²SCAN", "before_relaxation": {"source": "a calculated one from the Open Quantum Materials Database", "space_group": "P-62m", "cell": {"a": 5.113, "c": 4.805}, "sites": [["Ti", "2c", "1/3", "2/3", 0], ["Ti", "3g", 0.3345, 0, 0.5], ["Bi", "1a", 0, 0, 0]]}}, "values": {"formation_energy_eV_per_atom": -0.017, "energy_above_hull_meV_per_atom": 109, "cohesive_energy_eV_per_atom": 4.3, "band_gap_eV": 0.0, "states_at_fermi_level_per_eV_per_atom": 0.98, "unenhanced_sommerfeld_coefficient_mJ_per_K2_per_mol_of_atoms": 2.32, "density_g_per_cm3": 6.75, "volume_Å3_per_atom": 18.37, "magnetic_order": "ferrimagnetic", "kind_of_order_is_decided_in_this_method": true, "net_moment_μB_per_formula_unit": 0.03, "formation_energy_with_spin_orbit_eV_per_atom": 0.005, "band_gap_with_spin_orbit_eV": 0.0, "states_at_fermi_level_with_spin_orbit_per_eV_per_atom": 0.99, "dimensions_of_bonding": 3, "is_polar": false, "nearest_neighbours_Å": {"Ti–Ti": 2.87, "Ti–Bi": 2.94}, "neighbours": {"Ti1": "9 Ti (3 at 2.95 and 6 at 2.98 Å) and 3 Bi at 2.95 Å [anticuboctahedron]", "Ti2": "10 Ti (2 at 2.87, 4 at 2.98 and 4 at 3.00 Å) and 2 Bi at 2.94 Å [anticuboctahedron]", "Bi": "12 Ti (6 at 2.94 and 6 at 2.95 Å) [anticuboctahedron]"}, "lowest_mixture_of_other_formulas": [{"formula": "Ti3Bi", "space_group": "C2/m", "share_of_atoms": 0.667, "formation_energy_eV_per_atom": -0.189, "structure_is_from": "our own calculations"}, {"formula": "Ti", "share_of_atoms": 0.333}], "energy_above_that_mixture_meV_per_atom": 109}, "notes_on_the_results": {"notes": ["Another structure of this formula, one from Alexandria in space group Cmmm, lies 89 meV per atom below the crystal. That structure has a formation energy of −0.106 eV per atom and 18.4 Å³ per atom, and is listed with 6 atoms in its primitive cell. On its own mesh of k-points, that structure's gap is zero in r²SCAN (a full calculation may find another magnetic order).", "DFT often gives a metal weak moments that the real one lacks, so this one's may not be real."]}, "run_times": {"relaxation_and_ground_state": ["The learned potential PET-MAD, first guess at the structure, which DFT may not use (6 atoms): 13 s on 4 vCPUs (AMD EPYC).", "r²SCAN single point (6 atoms, 5×5×5 k-mesh, spin-polarised): 1.7 min on 4 vCPUs (Intel Xeon).", "r²SCAN relaxation (6 atoms, 8×8×8 k-mesh, spin-polarised, 6 steps): 9 s on 16 vCPUs (AMD EPYC).", "r²SCAN single point, 14 runs: from 9 s (6 atoms, 7×7×7 k-mesh, light settings) to 65 s (12 atoms, 168 k-points, spin-polarised, light settings) on 4 vCPUs (Intel Xeon), summing to 6.8 min.", "r²SCAN single point with band energies (6 atoms, 10×10×10 k-mesh, bands at 188 k-points, spin-polarised): 8 s on 16 vCPUs (AMD EPYC).", "r²SCAN single point with density of states (6 atoms, 6×6×6 k-mesh, 12×12×12 k-mesh for the density of states, spin-polarised): 27 s on 4 vCPUs (Intel Xeon).", "r²SCAN+SOC single point with density of states (6 atoms, 6×6×6 k-mesh, 12×12×12 k-mesh for the density of states): 18 s on 16 vCPUs (Intel Xeon).", "Together these used 46 vCPU-minutes."]}}